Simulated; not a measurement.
{"formula": "MnFePt2", "space_group": "Cmmm", "property": "plasma frequency and Fermi velocity", "method": {"name": "r²SCAN", "program": "The DFT code and BoltzTraP2 26.3.1", "known_error": "In our tests on 28 metals, its plasma frequencies missed the measured ones by 13% in the median and were mostly too high, most of all in the magnets Fe and FeSn, at 1.7 and 2.6 times the measured."}, "notes": ["BoltzTraP2 interpolated the bands from 298 irreducible k-points. The sums over the Fermi surface are at 300 K, without spin–orbit coupling. The plasma frequency is Drude's, unscreened. All electrons are taken to have one mean free path λ, which isn't calculated. Correlations that make electrons heavier are left out.", "These are the figures of the magnetic order that is given, and can change much with that order.", "The remaining notes are on the crystal's structure and ground state.", "r²SCAN puts the magnetic metals Cr, Fe and Co too low in energy beside many of their compounds, so one that has been made can seem unstable, most of all where that element is among its competing phases.", "r²SCAN can give a metal moments that are too large, or that the real one lacks, and can choose the wrong order."], "caution": "The crystal's structure or ground state is in some doubt; see the notes after the results.", "structure": {"cell": {"a": 5.615, "b": 7.268, "c": 2.804}, "sites": [["Mn", "2a", 0, 0, 0], ["Fe", "2b", 0.5, 0, 0], ["Pt", "4f", 0.25, 0.25, 0.5]], "relaxed_in": "r²SCAN", "starting_structure": "a calculated one from the Alexandria database"}, "values": {"plasma_frequency_eV": 3.98, "rms_fermi_velocity_1e5_m_per_s": 4.14, "resistivity_times_mean_free_path_1e-16_ohm_m2": 14.2, "lowest_plasma_frequency_eV": 3.04, "highest_plasma_frequency_eV": 4.85, "resistivity_times_mean_free_path_along_best_axis_1e-16_ohm_m2": 9.52, "resistivity_times_mean_free_path_along_worst_axis_1e-16_ohm_m2": 24.6}, "ground_state": {"method": "r²SCAN", "program": "dft", "energy_above_hull_meV_per_atom": 33, "magnetic_order": "antiferromagnetic"}, "notes_on_the_results": {"notes": ["The plasma frequency is 4.85 eV along b, 3.84 along a and 3.04 along c, with a root mean square of 3.98. On their own k-mesh, these sums have 0.51 states per eV and atom at the Fermi level.", "The resistivity times λ is 9.52 × 10⁻¹⁶ Ω m² along b, 15.2 along a and 24.6 along c, with a harmonic mean of 14.2.", "The remaining notes are on the crystal's structure and ground state.", "Another structure of this formula, one from the Materials Project in space group P4/mmm, lies 15 meV per atom below the crystal."]}, "run_times": {"this_property": ["r²SCAN single point with band energies, 3 runs (8 atoms, 810 k-points, spin-polarised): from 13 s (bands at 124 k-points) to 26 s (bands at 320 k-points) on 16 vCPUs (Intel Xeon), summing to 64 s.", "BoltzTraP2, band interpolation and Boltzmann transport, 2 runs (8 atoms, 10 bands): 7 s (124 irreducible k-points) and 8 s (298 irreducible k-points) on 4 vCPUs (AMD EPYC).", "Together these used 18 vCPU-minutes."]}}